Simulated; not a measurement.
{"formula": "Cs3AgCa2Cl9", "space_group": "P-3m1", "property": "magnetocrystalline anisotropy and orbital moments", "method": {"name": "r²SCAN with spin–orbit coupling, by second variation with a local stand-in for r²SCAN's exchange–correlation kernel in the spins' response", "program": "dft", "known_error": "On 20 ferromagnetic metals in our tests, given their measured structures and orders, it had the measured easy direction for 15 and the anisotropy constant within a factor of two for 10, but another order can reverse its sign."}, "notes": ["These values belong to the calculated collinear order, which may well not be the real one, and another order would have others.", "The finest k-mesh has 800 points, with 239 empty bands and a smearing of 0.1 eV.", "An element's sites are numbered as they come in the structure.", "The remaining notes are on the crystal's structure and ground state.", "Without a U, r²SCAN+rVV10 can turn an insulating oxide or halide with moments into a metal.", "r²SCAN+rVV10 can give a metal moments that are too large, or that the real one lacks, and can choose the wrong order."], "caution": "The crystal's structure or ground state is in some doubt; see the notes after the results.", "values": {"anisotropy_constant_MJ_per_m3": null}, "structure": {"cell": {"a": 7.478, "c": 9.201}, "sites": [["Cs", "1a", 0, 0, 0], ["Cs", "2d", "1/3", "2/3", 0.3377], ["Ag", "1b", 0, 0, 0.5], ["Ca", "2d", "1/3", "2/3", 0.8294], ["Cl", "3e", 0.5, 0, 0], ["Cl", "6i", 0.1634, 0.8366, 0.6607]], "relaxed_in": "r²SCAN+rVV10", "starting_structure": "a calculated one from the Alexandria database"}, "ground_state": {"method": "r²SCAN+rVV10", "program": "dft", "energy_above_hull_meV_per_atom": 53, "magnetic_order": "ferromagnetic", "kind_of_order_is_decided_in_this_method": false}, "notes_on_the_results": {"notes": ["None of the figures below is given as a value, since it is an oxide or a halide that comes out as a metal, which is often false and then spoils the anisotropy.", "Spin–orbit coupling is added to the collinear state by second variation. In r²SCAN the spin moments within atomic spheres are Ag 0.40, Cl2 0.08 μB.", "The easy axis comes out as c. Spins at right angles to it, along a, cost 0.0019 meV per magnetic atom more, so K = 0.0007 MJ/m³, to within about 0.0011 from the k-points and their smearing.", "Orbital moments within atomic spheres, in second variation, with the spins along c and then along a, and positive where parallel to the atom's spin: Ag 0.071 and 0.072 μB.", "The remaining notes are on the crystal's structure and ground state.", "The magnetic order is undecided, since the lowest states are too close to rank with confidence.", "The Ag ions lie on a symmetry axis and, by a rough count from the net moment, may have their d level partly filled. Uniform strains that split it led to no clearly lower state, but no run started from a Jahn–Teller distortion that alternates from ion to ion. So r²SCAN+rVV10 could have missed a gap that needs such a distortion, or an order of the orbitals or charges.", "The ground state's Fermi level lies less than 0.1 eV below a gap of about 5.0 eV, with 1 hole between them for every 15 atoms."]}, "run_times": {"this_property": ["r²SCAN single point with force-theorem magnetic anisotropy, 2 runs (15 atoms, 100 k-points, spin-polarised): 73 s and 4.2 min (800-point k-mesh for the non-self-consistent bands) on 16 vCPUs (Intel Xeon).", "pymatgen, Ewald sums of magnetic dipoles: 1 s on 4 vCPUs (AMD EPYC).", "Together these used 86 vCPU-minutes."]}}